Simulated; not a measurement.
{"formula": "Er3Pd8Sb4", "space_group": "Fm-3m", "property": "plasma frequency and Fermi velocity", "method": {"name": "r²SCAN", "program": "Our DFT code and BoltzTraP2 26.3.1", "known_error": "In our tests on 28 metals, its plasma frequencies missed the measured ones by 13% in the median and were mostly too high, most of all in the magnets Fe and FeSn, at 1.7 and 2.6 times the measured."}, "notes": ["BoltzTraP2 interpolated the bands from 249 irreducible k-points. The sums over the Fermi surface are at 300 K, without spin–orbit coupling. The plasma frequency is Drude's, unscreened. All electrons are taken to have one mean free path λ, which isn't calculated. Correlations that make electrons heavier are left out.", "The remaining notes are on the crystal's structure and ground state.", "Er is calculated as trivalent, with its 4f electrons held in the core, so their moment and levels are left out. Its PAW file is pslibrary's, regenerated with an added f projector that was set by agreement with VASP.", "The ground state's values with spin–orbit coupling are our DFT code's without it, plus the changes that VASP finds in r²SCAN, since our DFT code can't add it with our PAW files that hold 4f electrons in the core."], "structure": {"cell": {"a": 13.124}, "sites": [["Er", "24e", 0.2262, 0, 0], ["Pd", "32f", 0.1667, 0.1667, 0.1667], ["Pd", "32f", 0.3814, 0.3814, 0.3814], ["Sb", "4a", 0, 0, 0], ["Sb", "4b", 0.5, 0.5, 0.5], ["Sb", "24d", 0, 0.25, 0.25]], "relaxed_in": "r²SCAN", "starting_structure": "a calculated one from the Materials Project"}, "values": {"plasma_frequency_eV": 2.53, "rms_fermi_velocity_1e5_m_per_s": 2.75, "resistivity_times_mean_free_path_1e-16_ohm_m2": 26.6}, "ground_state": {"method": "r²SCAN", "program": "our DFT code", "energy_above_hull_meV_per_atom": 35, "magnetic_order_without_4f_moments": "none"}, "notes_on_the_results": {"notes": ["On their own k-mesh, these sums have 0.61 states per eV and atom at the Fermi level."]}, "run_times": {"this_property": ["Our DFT code, r²SCAN single point with band energies, 9 runs (30 atoms, 5×5×5 k-mesh): from 10 s (bands at 10 k-points) to 7.5 min (bands at 320 k-points) on 16 vCPUs, summing to 23 min.", "BoltzTraP2, band interpolation and Boltzmann transport, 5 runs (30 atoms, 9 bands): from 3 s (10 irreducible k-points) to 6 s (249 irreducible k-points) on 4 vCPUs (AMD EPYC), summing to 21 s.", "Together these used 6.2 vCPU-hours."]}}